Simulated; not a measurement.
{"formula": "AmSiF7", "space_group": "P2_1", "property": "orbital make-up of the electronic states", "method": {"name": "r²SCAN, with Löwdin's projections of the states", "program": "our DFT code", "known_error": "In our tests on 61 crystals, our DFT code and VASP agreed within 0.05 eV on a centre and 1 point on a share nine times in ten, but another choice of orbitals often changes a share by 10 to 60% of itself, and typically moves a centre by 0.1 eV, or by 0.3 for an early metal's d and 0.7 for a metal's p."}, "notes": ["Our DFT code projects the states on free atoms' orbitals, made orthogonal by Löwdin's method, and our own script averages over energy, so counts and shares are approximate.", "A shell's centre is the mean energy of the middle 80% of its filled states, over all its element's atoms, and its marks are the means around their 10% and 90% points. Its count includes its share of the bonds, so a formally empty shell has one too.", "What a shell has below the lowest energy that is counted, as in the 2s bands of N, O and F, is left out, so its count can be short.", "Energies are from the valence-band top, and states are counted down to −12 eV. A shell may have gaps between its marks, so its centre is a mean and needn't be a level. Weight in a distant band can pull a mark far out, and the centre too.", "In reality the 5f states of Am are much changed by spin–orbit coupling and by correlation, which are left out, so their figures are only a rough guide.", "The shares of the highest filled and the lowest empty state are means over any states that are degenerate with them. Those within 0.3 eV can differ, since a flatter band nearby can outweigh that state.", "The rest of the states lies in shells that aren't named, such as most elements' outer s, or in no orbital, as between the atoms. Most metals' empty p shells aren't projected on, so their neighbours' counts and shares take in part of that weight.", "The d shell of Am is wide enough to take in part of the neighbours' states, so its weight in the filled states can be too high.", "The remaining notes are on the crystal's structure and ground state.", "Nearly all the compounds of Am from which the hull is built are copies of like elements' compounds, so a missing competing phase is likelier than usual.", "A partly filled 5f shell has several states in r²SCAN, and a calculation can end in one that is up to 0.1 eV per atom above the lowest, with another gap and another ranking of the magnetic orders. In our tests against measurement, r²SCAN bound trivalent americium too weakly, by about 0.8 eV for each Am atom, and tetravalent by 0.4. So it can make americium divalent where it really isn't.", "The ground state's moments on americium are the spins alone, without the orbital moments that spin–orbit coupling brings. In trivalent americium, the usual kind, the orbital moment cancels the spin, so americium may really have no moment.", "r²SCAN puts the filled 5f levels of americium too high and the empty ones too low, so the real gap may be much wider than r²SCAN's, as it was by 1.5 to 2 eV in our tests of three dioxides.", "The ground state's two gaps alone don't show whether spin–orbit coupling has inverted the bands.", "With spin–orbit coupling a gap in r²SCAN is usually too narrow, unless the bands are inverted, so it needn't be nearer the real one than the gap without.", "r²SCAN can choose the wrong magnetic order, or give one to a crystal that really has none."], "caution": "The crystal's structure or ground state is in some doubt; see the notes after the results.", "structure": {"cell": {"a": 6.046, "b": 5.108, "c": 7.857, "beta": 101.75}, "sites": [["Am", "2a", 0.1633, 0, 0.1884], ["Si", "2a", 0.3067, 0.0153, 0.7188], ["F", "2a", 0.1069, 0.7827, 0.7146], ["F", "2a", 0.1041, 0.588, 0.0543], ["F", "2a", 0.1039, 0.2492, 0.6948], ["F", "2a", 0.2713, -0.0011, 0.5002], ["F", "2a", 0.3428, 0.0353, 0.938], ["F", "2a", 0.4976, 0.751, 0.2773], ["F", "2a", 0.4881, 0.2871, 0.2615]], "relaxed_in": "r²SCAN", "starting_structure": "a guess, made by putting other elements into another crystal's structure, with its cell estimated from like compounds, by learned potentials and a fit to DFT's volumes"}, "values": {"filled_shells": {"Am 6d": {"electrons_per_atom": 0.9, "centre_eV": -5.69, "lower_mark_eV": -7.8, "upper_mark_eV": -4.1}, "Am 5f": {"electrons_per_atom": 6.1, "centre_eV": -0.45, "lower_mark_eV": -1.9, "upper_mark_eV": -0.1}, "Si 3p": {"electrons_per_atom": 0.6, "centre_eV": -7.53, "lower_mark_eV": -7.8, "upper_mark_eV": -6.4}, "F 2p": {"electrons_per_atom": 5.6, "centre_eV": -5.01, "lower_mark_eV": -7.6, "upper_mark_eV": -3.5}}, "shares_within_0.3_eV_of_the_valence_band_top_percent": {"Am 5f": 95, "F 2p": 4, "the rest": 1}, "shares_within_0.3_eV_of_the_conduction_band_bottom_percent": {"Am 5f": 93, "F 2p": 4, "Am 6d": 1, "the rest": 1}, "shares_of_the_highest_filled_state_percent": {"Am 5f": 93, "F 2p": 5, "the rest": 1}, "shares_of_the_lowest_empty_state_percent": {"Am 5f": 94, "F 2p": 4, "Am 6d": 1, "the rest": 2}, "other_spins_edge_below_the_valence_band_top_eV": 3.24, "other_spins_edge_above_the_conduction_band_bottom_eV": 2.61, "top_and_bottom_have_opposite_spins": false}, "ground_state": {"method": "r²SCAN", "program": "our DFT code", "energy_above_hull_meV_per_atom": 0, "magnetic_order": "ferromagnetic", "kind_of_order_is_decided_in_this_method": false}, "notes_on_the_results": {"notes": ["The remaining notes are on the crystal's structure and ground state.", "The magnetic order is undecided, since the lowest states are too close to rank with confidence."]}, "run_times": {"this_property": ["Our DFT code, r²SCAN single point with density of states (18 atoms, 120 k-points, 880-point k-mesh for the density of states, spin-polarised): 3.8 min on 16 vCPUs (Intel Xeon)."]}}